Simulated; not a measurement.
{"formula": "Ni3Se2", "space_group": "R32", "property": "plasma frequency and Fermi velocity", "method": {"name": "r²SCAN", "program": "The DFT code and BoltzTraP2 26.3.1", "known_error": "In our tests on 28 metals, its plasma frequencies missed the measured ones by 13% in the median and were mostly too high, most of all in the magnets Fe and FeSn, at 1.7 and 2.6 times the measured."}, "notes": ["BoltzTraP2 interpolated the bands from 290 irreducible k-points. The sums over the Fermi surface are at 300 K, without spin–orbit coupling. The plasma frequency is Drude's, unscreened. All electrons are taken to have one mean free path λ, which isn't calculated. Correlations that make electrons heavier are left out."], "values": {"plasma_frequency_eV": 3.28, "rms_fermi_velocity_1e5_m_per_s": 3.71, "resistivity_times_mean_free_path_1e-16_ohm_m2": 18.3, "lowest_plasma_frequency_eV": 3.27, "highest_plasma_frequency_eV": 3.29, "resistivity_times_mean_free_path_along_best_axis_1e-16_ohm_m2": 18.2, "resistivity_times_mean_free_path_along_worst_axis_1e-16_ohm_m2": 18.4}, "structure": {"cell": {"a": 5.978, "c": 7.202}, "sites": [["Ni", "9d", 0.2473, 0, 0], ["Se", "6c", 0, 0, 0.2575]], "relaxed_in": "r²SCAN", "starting_structure": "a measured one from the Crystallography Open Database"}, "ground_state": {"method": "r²SCAN", "program": "dft", "energy_above_hull_meV_per_atom": 0, "magnetic_order": "none"}, "notes_on_the_results": {"notes": ["The plasma frequency is 3.27 eV in the ab plane and 3.29 along c, with a root mean square of 3.28.", "The resistivity times λ is 18.2 × 10⁻¹⁶ Ω m² in the ab plane and 18.4 along c, with a harmonic mean of 18.3."]}, "run_times": {"this_property": ["r²SCAN single point with band energies, 3 runs (5 atoms, 686 k-points): from 18 s (bands at 125 k-points) to 28 s (bands at 320 k-points) on 4 vCPUs (AMD EPYC), summing to 74 s.", "BoltzTraP2, band interpolation and Boltzmann transport, 2 runs (5 atoms, 4 bands): 3 s (290 irreducible k-points) and 5 s (125 irreducible k-points) on 4 vCPUs (Intel Xeon).", "Together these used 5.5 vCPU-minutes."]}}